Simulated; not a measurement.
{"formula": "Ag2CdGeTe3Se", "space_group": "Cm", "property": "surface energy and band edges", "of": {"face": "(0 1 0)", "terminations": ["AgTe, with AgTe at 0.28 Å beneath it as cut", "CdGeTeSe, with AgTe at 2.07 Å beneath it as cut"]}, "method": {"name": "r²SCAN+rVV10 on a slab, with HSE06 for the band edges that are marked so", "program": "dft", "known_error": "In our tests on ten faces, ionisation energies were on average 0.4 eV off in HSE06 and 0.8 in r²SCAN, and up to 1.1 and 1.7 too low (MgO), and seven faces' affinities 0.3 and 0.4 eV off on average, and up to 0.9 and 1.2; the surface energy is untested."}, "notes": ["The band edges given are the crystal's own.", "The surface stress is rough: in our test on one face of a metal, it went from 0.8 to 1.9 N/m with the mesh and the thickness.", "The cut breaks 1.8 Ag–Se (2.61 Å), 1.8 Ag–Te (2.76 Å), 1.8 Cd–Te (2.84 Å) and 1.8 Ge–Te (2.60 Å) bonds per nm², for the two new faces together.", "The slab's two sides differ, so its energy and stress are their means, and any pair of numbers is in the order of the terminations.", "The slab is bare and stoichiometric. A learned potential (PET-OMat) chose its cut and starting positions, from which r²SCAN+rVV10 relaxed it, with its middle held. A reconstruction may have been missed.", "The remaining notes are on the crystal's structure and ground state.", "The ground state's two gaps alone don't show whether spin–orbit coupling has inverted the bands.", "r²SCAN+rVV10 puts Cu's and Ag's filled d levels too high, so such a compound's gap is typically 0.6 to 1.1 eV too narrow, and can close.", "With spin–orbit coupling a gap in r²SCAN+rVV10 is usually too narrow, unless the bands are inverted, so it needn't be nearer the real one than the gap without."], "caution": "Some of these results are doubtful; see the notes after them.", "structure": {"cell": {"a": 8.714, "b": 8.848, "c": 7.561, "beta": 124.39}, "sites": [["Ag", "4b", 0, 0.2339, 0], ["Cd", "2a", 0.5094, 0, 0.4776], ["Ge", "2a", 0.0196, 0, 0.4802], ["Te", "2a", 0.6554, 0, 0.2217], ["Te", "4b", 0.1229, 0.234, 0.7317], ["Se", "2a", 0.1312, 0, 0.2537]], "relaxed_in": "r²SCAN+rVV10", "starting_structure": "a calculated one from the Open Quantum Materials Database", "slab": {"atoms": 40, "thickness_A": 22.1, "surface_cell": {"a": 7.56, "b": 7.66, "gamma": 110.2}}}, "values": {"mean_surface_energy_J_per_m2": 0.48, "ionisation_energy_eV": [5.43, 5.23], "electron_affinity_eV": [5.19, 5.0], "ionisation_energy_hse06_eV": [5.71, 5.32], "electron_affinity_hse06_eV": [5.08, 4.68], "work_function_eV": [5.43, 5.24], "mean_tensile_surface_stress_averaged_over_directions_N_per_m": 0.8, "outer_atoms_move_out_from_slab_middle_A": [{"Te": 0.41, "Ag": -0.76}, {"Cd": -0.61, "Ge": 0.1, "Te": 0.25, "Se": 0.14}]}, "ground_state": {"method": "r²SCAN+rVV10", "program": "dft", "energy_above_hull_meV_per_atom": 27, "magnetic_order": "none"}, "notes_on_the_results": {"notes": ["Relaxing moves Ag atoms by up to 1.2 Å, so the values are of a face that has rearranged, and may no longer end as it was cut.", "The slab has no gap, because its faces have states of their own or charge passes between them. Moments or a larger reconstruction could open a gap and lower the energy.", "HSE06 was run on a mesh that is coarse for a slab with no gap, so its band edges are less sure.", "The values leave out spin–orbit coupling, which takes the crystal's gap from 0.24 to 0.13 eV, and can move both band edges. If it inverts the bands, the real face may have states that cross the gap.", "Another cut of this face, which the learned potential puts about as low or lower, wasn't calculated to the end or failed a check."]}, "run_times": {"this_property": ["The learned potential PET-OMat, first guess at the structure, which DFT may not use (8 atoms): 13 s on 4 vCPUs (AMD EPYC).", "The learned potential PET-OMat, screening and relaxations of candidate slabs, 4 runs (at most 128 atoms): from 46 s (1 face) to 5.8 min (13 faces) on 16 vCPUs (AMD EPYC), summing to 8.8 min.", "r²SCAN+rVV10 single point, 30 runs: from 22 s (24 atoms, 9 k-points, cell with vacuum) to 6.4 min (64 atoms, 40 k-points, cell with vacuum) on 16 vCPUs (AMD EPYC), summing to 65 min.", "r²SCAN+rVV10 single point, 3 runs (8 atoms): from 24 s (150 k-points) to 30 s (140 k-points) on 4 vCPUs (AMD EPYC), summing to 79 s.", "r²SCAN+rVV10 relaxation in a fixed cell, 11 runs (cell with vacuum): from 55 s (24 atoms, 9 k-points, 7 steps) to 6.5 min (64 atoms, 8 k-points, 14 steps) on 16 vCPUs (AMD EPYC), summing to 30 min.", "r²SCAN+rVV10 single point with band energies, 3 runs (cell with vacuum): from 92 s (32 atoms, 20 k-points, bands at 20 k-points) to 4.6 min (64 atoms, 12 k-points, bands at 17 k-points) on 16 vCPUs (AMD EPYC), summing to 10 min.", "r²SCAN+rVV10 single point with band energies (8 atoms, 75 k-points, bands at 1 k-point): 15 s on 4 vCPUs (AMD EPYC).", "HSE06 single point with band energies, 2 runs (8 atoms, 75 k-points): 58 s (bands at 3 k-points) and 58 s (bands at 5 k-points) on 16 vCPUs (AMD EPYC).", "HSE06 single point, 2 runs: 3.2 min (8 atoms, 75 k-points) and 16 min (24 atoms, 9 k-points, cell with vacuum) on 16 vCPUs.", "Together these used 36 vCPU-hours.", "These runs were for 7 cuts of its faces together."]}}